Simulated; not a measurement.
{"formula": "Na3PdH4", "space_group": "Pmn2_1", "property": "band gap", "method": {"name": "HSE06, without phonons or spin–orbit coupling", "program": "dft", "known_error": "In our tests HSE06 closed several narrow gaps, of up to 0.3 eV, and an optical one of 0.75 eV. A zero can also be false where the real crystal has a lower symmetry."}, "values": {"band_gap_eV": 0.0}, "structure": {"cell": {"a": 7.801, "b": 5.575, "c": 4.81}, "sites": [["Na", "2a", 0, 0.1451, 0], ["Na", "4b", 0.2489, 0.6937, 0.0088], ["Pd", "2a", 0, 0.7739, 0.533], ["H", "2a", 0, 0.0735, 0.479], ["H", "2a", 0, 0.518, 0.71], ["H", "4b", 0.2134, 0.7549, 0.499]], "relaxed_in": "r²SCAN", "starting_structure": "a calculated one from the Alexandria database"}, "ground_state": {"method": "r²SCAN", "program": "dft", "energy_above_hull_meV_per_atom": 63, "band_gap_eV": 0.0, "magnetic_order": "none"}, "run_times": {"this_property": ["HSE06 single point with band energies (16 atoms, 90 k-points, bands at 10 k-points): 45 s on 16 vCPUs (Intel Xeon).", "HSE06 single point (16 atoms, 90 k-points): 52 s on 16 vCPUs (Intel Xeon).", "Together these used 26 vCPU-minutes."]}}